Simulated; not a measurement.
{"formula": "NbV14W", "space_group": "Cmmm", "property": "Bader charges", "method": {"name": "r²SCAN, with Bader's analysis of the density", "program": "our DFT code", "known_error": "In our tests on over 100 crystals, our DFT code's and VASP's mean charges of an element differed by 0.01 e in the median, and by about 0.3 e at most, in perchlorates, where our DFT code's match a calculation with all the electrons."}, "notes": ["Sites are numbered by element in the order of the structure's list, and are given only where an element's atoms differ by 0.05 e or more.", "A Bader charge is not an oxidation state: in a salt it's usually smaller, and in an alloy it also counts how the atoms share the space.", "Our own script averages the atoms' charges, and gives any maximum of the density on a bond between two like atoms of a non-metal or metalloid to those atoms.", "Electrons between the atoms, as in an electride, count as an atom's unless the density has a maximum there.", "The values leave out spin–orbit coupling.", "The remaining notes are on the crystal's structure and ground state.", "r²SCAN can give a metal moments that are too large, or that the real one lacks, and can choose the wrong order."], "caution": "The crystal's structure or ground state is in some doubt; see the notes after the results.", "values": {"mean_charges_e": {"Nb": -0.14, "V": 0.11, "W": -1.44}, "charges_of_unlike_sites_e": {"V1": 0.03, "V2": 0.0, "V3": 0.28, "V4": 0.01, "V5": 0.11, "V6": 0.14}, "mean_basin_volumes_Å3": {"Nb": 17.1, "V": 13.2, "W": 21.6}}, "structure": {"cell": {"a": 6.097, "b": 8.667, "c": 8.446}, "sites": [["Nb", "2a", 0, 0, 0], ["V", "2c", 0.5, 0, 0.5], ["V", "2d", 0, 0, 0.5], ["V", "4e", 0.25, 0.25, 0], ["V", "4f", 0.25, 0.25, 0.5], ["V", "8n", 0, 0.2514, 0.2567], ["V", "8o", 0.251, 0, 0.2577], ["W", "2b", 0.5, 0, 0]], "relaxed_in": "r²SCAN", "starting_structure": "a calculated one from the Alexandria database"}, "ground_state": {"method": "r²SCAN", "program": "our DFT code", "energy_above_hull_meV_per_atom": 27, "magnetic_order": "antiferromagnetic"}, "notes_on_the_results": {"notes": ["The remaining notes are on the crystal's structure and ground state.", "In its magnetic order, a distortion strains the crystal by up to 0.6% and shifts atoms by up to 0.02 Å, which is averaged out in the structure that is given."]}, "run_times": {"this_property": ["Our DFT code, r²SCAN single point with Bader charges (32 atoms, 480 k-points, spin-polarised): 19 min on 16 vCPUs (AMD EPYC)."]}}